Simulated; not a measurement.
{"property": "migration barrier of a dopant or an impurity", "host": "HfO2", "host_structure": "polar orthorhombic", "guest": "S", "defect": "interstitial S", "charge": 2, "unpaired_electrons": 0, "choice_of_charge": "A rough first look in r²SCAN tried the charges +2, 0 and −2. This one was taken as the lowest of those over part of the gap. It needn't be the stable one at a given Fermi level.", "definition": "The highest point of the lowest path that was found on which the guest can travel without end in at least one direction, counted from the defect's lowest form (a form is a relaxed local minimum), at a fixed charge and spin. As for diffusion in equilibrium, the path needn't pass through that form, though a guest that starts there has to get out of it first. The guest may take a host atom's site while that atom stays beside it (within 3.3 Å for the lowest form, unless the path has a lower one, and about 4.7 Å on the way, or 0.3 Å more in the larger cell). It leaves out the energy to form the defect, and any trapping at others.", "method": "Plane-wave PAW DFT in our DFT code, on the host's r²SCAN lattice, with the supercell fixed and all atoms free. Forms were relaxed from many starts and joined by climbing-image elastic bands, in r²SCAN at 420 eV, in 96 sites with one mean-value k-point. The search then went on from its low forms and hops in 288 sites with the Γ point. In all it took 170 relaxations and 145 bands in r²SCAN. r²SCAN's barrier is from single points on the deciding structures, at 520 eV with one mean-value k-point. HSE06's adds to each of those the change from r²SCAN to HSE06 in the 96-site cell, where both relaxed the forms and the bands. HSE06 had no search of its own. The barrier has no spin polarisation. Single points at 420 eV, with the searches' k-points, then tested the lowest form and the highest saddle against r²SCAN's triplet and, if that lay under 2.5 eV above, against a start with opposite spins. Warnings about magnetism can come from those. A charged cell has a uniform background, and no correction, which would nearly cancel in a barrier. There is no zero-point, thermal, spin–orbit or added dispersion term.", "known_errors": "Against measured barriers of interstitials, r²SCAN missed 13 in covalent semiconductors, mostly silicon, by 0.11 eV on average (at worst 0.75 too low); 5 of H, Li and He in TiO₂, SnO₂ and In₂O₃ by 0.42 eV on average (at worst 1.15 too low); and 10 loosely measured ones, most in nitrides, by 0.43 eV on average (at worst 1.15 too low). HSE06 did about as well. None was of a halogen or in HfO₂, ZrO₂ or Al₂O₃, and a measured barrier can include trapping or be along a harder direction. The search can miss a lower form or path. A second one, with other random starts and twice the effort, moved 3 of 97 barriers by over 0.1 eV. VASP, on the same structures, came within 0.02 eV of 18 r²SCAN barriers of closed-shell defects in hosts with a gap, on average, and 0.11 at worst.", "migration_barrier_eV": {"r2SCAN": 1.12, "HSE06": 1.25}, "r2SCAN_barrier_is_for_travel": "along [0 0 1]", "directions": {"about": "These are r²SCAN's as relaxed, and those by extent count from form A. Directions and planes are in the conventional cell, and stand for their equivalents, which together may span more dimensions than one path does. All but the lowest had a lighter search, and so are upper bounds.", "r2SCAN_barriers_by_extent_of_travel_eV": {"along [0 0 1]": 1.12, "within the (0 1 0) plane": 1.69, "in all three dimensions": 1.7}}, "path": {"about": "Structures and energies here are r²SCAN's as relaxed, before the final single points, and energies count from form A. A letter stands for all of a form's copies by symmetry, and a hop may be taken either way. Up to five of the lowest forms are listed, with those on the path. Other atoms than those named may lie well off their sites.", "forms": {"A": {"r2SCAN_energy_eV": 0.0, "is": "S between the sites. Nearest to the guest are 2 O at 1.60 to 1.64 Å."}, "B": {"r2SCAN_energy_eV": 0.04, "is": "S between the sites. Nearest to the guest are 2 O at 1.63 to 1.64 Å."}, "C": {"r2SCAN_energy_eV": 0.11, "is": "S between the sites. Nearest to the guest are 2 O at 1.60 to 1.64 Å."}, "D": {"r2SCAN_energy_eV": 0.28, "is": "S between the sites. Nearest to the guest are 2 O at 1.61 to 1.63 Å."}, "E": {"r2SCAN_energy_eV": 0.35, "is": "S between the sites. Nearest to the guest are 2 O at 1.63 to 1.67 Å and 1 O at 2.08 Å."}, "F": {"r2SCAN_energy_eV": 0.45, "is": "S between the sites. Nearest to the guest are 2 O at 1.59 to 1.66 Å and 1 O at 2.07 Å."}, "G": {"r2SCAN_energy_eV": 0.45, "is": "S between the sites. Nearest to the guest are 3 O at 1.65 to 1.81 Å."}, "H": {"r2SCAN_energy_eV": 0.47, "is": "S between the sites. Nearest to the guest are 2 O at 1.65 Å and 1 O at 2.10 Å."}}, "hops": [{"hop": 1, "between": ["B", "A"], "largest_moves": "S by 1.3 Å", "r2SCAN_energies_along_it_eV": [0.04, 0.47, 1.12, 0.42, 0.0]}, {"hop": 2, "between": ["B", "G"], "largest_moves": "S by 1.3 Å", "r2SCAN_energies_along_it_eV": [0.04, 0.44, 0.61, 1.12, 0.45], "is_the_highest": true}, {"hop": 3, "between": ["F", "G"], "largest_moves": "S by 1.2 Å and O by 1.0 Å", "r2SCAN_energies_along_it_eV": [0.45, 0.77, 1.09, 0.91, 0.6, 0.45]}, {"hop": 4, "between": ["F", "H"], "largest_moves": "S by 1.3 Å", "r2SCAN_energies_along_it_eV": [0.45, 0.66, 1.1, 0.93, 0.76, 0.54, 0.47]}, {"hop": 5, "between": ["D", "H"], "largest_moves": "S by 0.4 Å", "r2SCAN_energies_along_it_eV": [0.28, 0.31, 0.4, 0.47, 0.47]}, {"hop": 6, "between": ["D", "A"], "largest_moves": "O by 0.7 Å and S by 0.6 Å", "r2SCAN_energies_along_it_eV": [0.28, 0.66, 0.4, 0.08, 0.0]}], "a_sequence_of_hops_that_repeats": [1, 2, 3, 4, 5, 6], "at_the_highest_saddle": "Nearest to the guest are 2 O at 1.67 to 1.70 Å.", "in_HSE06": "Its value is from another path than this one, which comes close in r²SCAN."}, "r2SCAN_as_relaxed_by_sites_in_the_supercell_eV": {"96": 1.11, "288": 1.12, "96, for the larger cell's form and saddle": 1.06}, "structures": {"about": "The cells are the host's r²SCAN ones. The atoms are those within 4.5 Å of the guest, in Å from it, as r²SCAN relaxed them. The saddle needn't lie beside the lowest form.", "space_group": "Pca2_1 (29)", "conventional_cell_ang": [[5.246, 0.0, 0.0], [0.0, 5.03, 0.0], [0.0, 0.0, 5.059]], "supercell_ang": [[10.493, 0.0, 10.118], [10.493, 0.0, -10.118], [0.0, 15.091, -10.118]], "lowest_form": ["S 0.00 0.00 0.00", "O 0.69 0.39 1.39", "O -1.56 -0.14 0.48", "O -0.69 -0.19 -2.05", "Hf 0.27 1.69 -1.60", "Hf 0.01 -1.71 1.61", "O -1.09 2.40 -0.08", "O 1.98 0.43 -1.94", "O 1.60 -2.36 0.14", "O -1.14 -2.70 0.08", "O 1.51 2.59 -0.04", "Hf -2.39 -1.37 -1.32", "Hf 2.68 1.43 1.36", "Hf -2.73 1.51 1.31", "O -0.55 -0.50 3.31", "Hf 2.91 -1.30 -1.22", "O 3.36 -0.30 0.61", "O 1.32 -2.25 -2.43", "O -1.24 2.32 2.52", "O -3.21 0.37 -1.98", "O -1.31 2.47 -2.64", "O -1.26 -2.66 -2.49", "Hf 0.31 -3.66 -1.18", "O 1.44 -2.41 2.72", "Hf -0.03 3.70 1.27", "O 2.17 0.43 3.29", "Hf -0.03 -1.30 -3.78", "O 1.40 2.77 2.54", "Hf 0.34 1.31 3.80", "O -1.30 -2.82 2.65", "O 1.46 2.94 -2.65", "O -3.69 -2.26 0.04", "O -4.30 0.36 0.57", "O -3.15 0.37 3.08"], "highest_saddle": ["S 0.00 0.00 0.00", "O -0.35 -1.47 0.70", "O 0.74 1.53 -0.03", "O 2.05 -0.68 0.56", "Hf -1.62 0.33 1.68", "Hf 1.93 0.26 -1.43", "O -1.71 -0.75 -1.90", "O 0.93 -1.51 -2.01", "O 0.19 1.26 -2.48", "O 0.05 1.32 2.54", "O -2.28 1.72 0.14", "Hf -0.87 -2.53 -1.34", "Hf -0.88 2.71 -1.21", "O -3.00 -0.73 0.63", "Hf 1.48 -2.52 1.36", "Hf 1.45 2.80 1.47", "O 3.17 1.51 -0.05", "O 0.83 -1.40 3.11", "Hf -3.49 0.30 -1.20", "O -0.34 3.65 0.62", "O 0.37 -3.74 0.02", "O -2.43 1.64 -2.44", "O -1.85 -0.73 3.37", "Hf -1.19 0.28 -3.74", "O -2.24 -3.36 0.02", "O 2.76 1.62 2.55", "O -2.65 1.67 2.74", "O 3.57 -0.75 -2.02", "O 2.86 1.71 -2.57", "Hf 1.73 0.27 3.83", "O 0.86 3.65 -1.96", "Hf 4.08 0.31 1.32"]}, "warnings_in_any_run_including_those_set_aside": {"cutoff_below_recommended": "The cutoff of 420 eV is below the recommended 500 eV.", "changed_orbitals": "An atom's p, d or f electrons moved to other orbitals or atoms between two SCF runs.", "neb_end_point": "The first end point is at least 0.264 eV higher than another geometry on the same side of the energy maximum, so the barrier from this end point is underestimated.", "barrier_in_doubt": "The path is highest at an end point, so it has no barrier, to the accuracy of force_tolerance.", "lost_moment": "An atom or the cell lost its initial magnetic moment."}, "run_times": ["a first look at one charge, with several r²SCAN relaxations side by side, in our DFT code (97 atoms): 494 s on 16 vCPUs (AMD EPYC).", "a stretch of the search, which is many r²SCAN relaxations and elastic bands, in our DFT code, 8 runs (97 to 289 atoms): 2,241 to 7,626 s each on 16 vCPUs (AMD EPYC).", "r²SCAN single point, in our DFT code, 2 runs (97 atoms): 36 to 44 s each on 16 vCPUs (AMD EPYC).", "r²SCAN single point, at the higher cutoff and on the finer mesh, in our DFT code, 9 runs (289 atoms): 143 to 236 s each on 16 vCPUs (AMD EPYC).", "relaxations in r²SCAN and then in HSE06, in our DFT code, 3 runs (97 atoms): 173 to 181 s each on 16 vCPUs (AMD EPYC).", "elastic bands in r²SCAN and then in HSE06, with their ends' relaxations, in our DFT code, 6 runs (97 atoms): 725 to 840 s each on 16 vCPUs (AMD EPYC).", "HSE06 single point, in our DFT code (97 atoms): 103 s on 16 vCPUs (AMD EPYC).", "r²SCAN single points that test a closed shell against spin-polarised states, in our DFT code, 2 runs (97 to 289 atoms): 107 to 582 s each on 16 vCPUs (AMD EPYC).", "r²SCAN and HSE06 single points that test a closed shell against spin-polarised states, in our DFT code (97 atoms): 411 s on 16 vCPUs (AMD EPYC)."]}